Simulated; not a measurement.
{"material": "amorphous Ti₀.₇Nb₀.₃O₂.₁₅ on GaAs", "family": "amorphous insulators on silicon, germanium and other cubic channels", "design": {"channel": "GaAs", "host": "Ti", "guest": "Nb", "share": 0.3, "nitrogen": 0}, "what": "one periodic stack of amorphous Ti₀.₇Nb₀.₃O₂.₁₅ and GaAs(001), with two interfaces", "formula": "Ga48Nb12Ti28As40O98", "method": "A stack is periodic, with two abrupt interfaces on GaAs(001), and has no native oxide, interlayer, hydrogen or fixed charge. Both of the channel's faces end in Ga. The insulator has just enough extra anions to take the electrons of the faces' cut bonds. The insulator was melted and quenched between the faces by the learned potential PET-MAD, with every mass set to 25 u, under restraints that keep the channel whole, its back bonds free of anions, the anions apart and the film unpolarised. Then r²SCAN relaxed it for up to about eight steps at one k-point, with the channel's inner planes held, and lined up the two sides by the potentials at their atoms. The insulator's edges are medians over 6 cells of the glass alone, which PET-MAD quenched and r²SCAN relaxed. They are from PBE0 with 1/ε∞ of exact exchange, in one snapshot of PET-MAD's zero-point and 300 K vibrations. The channel's edges are HSE06's at r²SCAN's lattice, with the valence edge raised as spin–orbit coupling raises r²SCAN's. The code is our DFT code, but for the channel's lattice and spin–orbit shift and the glass's ε∞, which are VASP's.", "check_against_measurements": {"summary": "This method failed its check, against internal photoemission from one group on 12 channels and photoemission from seven groups on silicon. Between channels, a change in the insulator's conduction edge over the channel's valence edge was 0.68 eV off (root mean square), where 0.5 was allowed and predicting no change gives 0.70. A change of insulator was 0.69 eV off for electrons, against 0.64, and 0.87 for holes, against 0.92. Without silica, both were about twice as far off as predicting no change. Against internal photoemission, the conduction edges of insulators other than silica lay 0.5 eV too low on silicon, on average, and 0.5 eV too high on germanium. Barriers for holes were 0.7 eV too high on average, and Al₂O₃'s and HfO₂'s on silicon 0.9 to 2.3 eV too high. Nine of the alloy channels weren't compared, SiGe among them. The channel's gap, which the barrier for electrons subtracts, is unchecked, as are the density, the permittivity and the bonds.", "properties": {}}, "caveats": ["The potential feels no long-range field, and it sets where the ions near the interface end up, and so the interface's dipole. Melting eight pairs again in r²SCAN moved their mean barriers by up to 0.7 eV, and the standard errors leave that out.", "A stack has a gap if r²SCAN gives it over 0.3 eV at its one k-point. The others are averaged in, and the mean is unsound if they are the majority.", "By our own rule, a cell is partly crystallised if its cations' strongest Bragg peak is over half a perfect crystal's. Glassy ones have 0.15 to 0.4 of it, and some lie between.", "The hybrid's gaps of these glasses can miss those of real films by about 2 eV either way. Silica's is 9.9 eV against a measured 8.9 (Afanas'ev and Stesmans, 2000)."], "this_stack": {"electron_barrier_ev": 0.59, "hole_barrier_ev": 3.224, "r2scan_gap_at_one_k_point_ev": 1.151}, "mean_of_all_stacks": {"electron_barrier_ev": 0.665, "hole_barrier_ev": 3.15, "percent_with_a_gap": 100.0}, "partly_crystallised": false, "strongest_bragg_peak_of_the_cations": 0.3, "mean_atom_of_the_channel_faces": {"bonds_to_insulator_anions": 1.938, "bonds_to_insulator_cations": 0.062, "bonds_along_the_face": 0.0, "share_with_under_four_bonds": 0.062}, "largest_force_left_ev_angstrom": 0.247, "quench_ps": 14.4, "structure_from_learned_potential": {"lattice_angstrom": [[11.336, 0.0, 0.0], [0.0, 11.336, 0.0], [0.0, 0.0, 32.271]], "sites_fractional": [["Ga", 0.9811, 0.012, 0.4391], ["Ga", 0.2733, 0.2926, 0.4369], ["Ga", 0.9826, 0.469, 0.4388], ["Ga", 0.274, 0.7736, 0.4366], ["Ga", 0.4671, 0.97, 0.4273], ["Ga", 0.7752, 0.248, 0.4432], ["Ga", 0.4836, 0.4853, 0.4386], ["Ga", 0.769, 0.8006, 0.4468], ["As", 0.1283, 0.3846, 0.3911], ["As", 0.3721, 0.1361, 0.3957], ["As", 0.1248, 0.8876, 0.399], ["As", 0.3776, 0.6274, 0.394], ["As", 0.6335, 0.3713, 0.4007], ["As", 0.878, 0.1342, 0.3904], ["As", 0.6318, 0.8767, 0.3942], ["As", 0.8715, 0.6332, 0.4045], ["Ga", 0.0062, 0.2557, 0.3492], ["Ga", 0.2481, 0.0044, 0.352], ["Ga", 0.0014, 0.7514, 0.3553], ["Ga", 0.2539, 0.5085, 0.3495], ["Ga", 0.5084, 0.2531, 0.3529], ["Ga", 0.7525, 0.0039, 0.3501], ["Ga", 0.5026, 0.7489, 0.3509], ["Ga", 0.7511, 0.5032, 0.3553], ["As", 0.125, 0.125, 0.3074], ["As", 0.375, 0.375, 0.3074], ["As", 0.125, 0.625, 0.3074], ["As", 0.375, 0.875, 0.3074], ["As", 0.625, 0.125, 0.3074], ["As", 0.875, 0.375, 0.3074], ["As", 0.625, 0.625, 0.3074], ["As", 0.875, 0.875, 0.3074], ["Ga", 0.0, 0.0, 0.2635], ["Ga", 0.25, 0.25, 0.2635], ["Ga", 0.0, 0.5, 0.2635], ["Ga", 0.25, 0.75, 0.2635], ["Ga", 0.5, 0.0, 0.2635], ["Ga", 0.75, 0.25, 0.2635], ["Ga", 0.5, 0.5, 0.2635], ["Ga", 0.75, 0.75, 0.2635], ["As", 0.125, 0.375, 0.2196], ["As", 0.375, 0.125, 0.2196], ["As", 0.125, 0.875, 0.2196], ["As", 0.375, 0.625, 0.2196], ["As", 0.625, 0.375, 0.2196], ["As", 0.875, 0.125, 0.2196], ["As", 0.625, 0.875, 0.2196], ["As", 0.875, 0.625, 0.2196], ["Ga", 0.0, 0.25, 0.1756], ["Ga", 0.25, 0.0, 0.1756], ["Ga", 0.0, 0.75, 0.1756], ["Ga", 0.25, 0.5, 0.1756], ["Ga", 0.5, 0.25, 0.1756], ["Ga", 0.75, 0.0, 0.1756], ["Ga", 0.5, 0.75, 0.1756], ["Ga", 0.75, 0.5, 0.1756], ["As", 0.125, 0.125, 0.1317], ["As", 0.375, 0.375, 0.1317], ["As", 0.125, 0.625, 0.1317], ["As", 0.375, 0.875, 0.1317], ["As", 0.625, 0.125, 0.1317], ["As", 0.875, 0.375, 0.1317], ["As", 0.625, 0.625, 0.1317], ["As", 0.875, 0.875, 0.1317], ["Ga", 0.997, 0.003, 0.0895], ["Ga", 0.2456, 0.2552, 0.0885], ["Ga", 0.9988, 0.5084, 0.0852], ["Ga", 0.248, 0.7506, 0.0854], ["Ga", 0.4945, 0.0018, 0.0878], ["Ga", 0.7381, 0.2619, 0.0889], ["Ga", 0.4975, 0.5068, 0.0822], ["Ga", 0.753, 0.7429, 0.0873], ["As", 0.1266, 0.3827, 0.0438], ["As", 0.3669, 0.1312, 0.0441], ["As", 0.1164, 0.8802, 0.0436], ["As", 0.361, 0.6306, 0.0352], ["As", 0.6278, 0.3802, 0.0375], ["As", 0.8696, 0.137, 0.0516], ["As", 0.6173, 0.8645, 0.0477], ["As", 0.8733, 0.6271, 0.0361], ["Ga", 0.9849, 0.2637, 0.0063], ["Ga", 0.2088, 0.0378, 0.0039], ["Ga", 0.9686, 0.7921, 0.9971], ["Ga", 0.2578, 0.4698, 0.9903], ["Ga", 0.4712, 0.2731, 0.9992], ["Ga", 0.7531, 0.9966, 0.0161], ["Ga", 0.4847, 0.7707, 0.9956], ["Ga", 0.7859, 0.4674, 0.9886], ["O", 0.0864, 0.1491, 0.9825], ["O", 0.3004, 0.3173, 0.718], ["Nb", 0.2509, 0.4787, 0.7447], ["Ti", 0.8065, 0.9639, 0.9314], ["O", 0.193, 0.5501, 0.7951], ["Ti", 0.7537, 0.9401, 0.757], ["Ti", 0.8381, 0.1117, 0.6258], ["O", 0.2125, 0.6098, 0.5598], ["O", 0.581, 0.4455, 0.8555], ["Ti", 0.6968, 0.4752, 0.6725], ["Ti", 0.3622, 0.6732, 0.6816], ["Ti", 0.4572, 0.3555, 0.83], ["O", 0.3911, 0.4356, 0.7797], ["Nb", 0.5131, 0.3432, 0.5893], ["O", 0.0404, 0.5098, 0.6256], ["Ti", 0.5935, 0.6619, 0.5195], ["Nb", 0.0043, 0.8003, 0.8841], ["O", 0.6662, 0.786, 0.5801], ["O", 0.7503, 0.7957, 0.9428], ["O", 0.7365, 0.5386, 0.9395], ["O", 0.5523, 0.9674, 0.8195], ["O", 0.8981, 0.7276, 0.6026], ["O", 0.2289, 0.7955, 0.7848], ["O", 0.4136, 0.2043, 0.7859], ["O", 0.372, 0.9979, 0.7515], ["O", 0.8972, 0.2709, 0.6331], ["Ti", 0.8662, 0.6846, 0.8173], ["O", 0.9076, 0.3358, 0.4628], ["O", 0.7582, 0.7999, 0.793], ["O", 0.2452, 0.6526, 0.6399], ["Ti", 0.1964, 0.3836, 0.8939], ["Ti", 0.0406, 0.4356, 0.804], ["O", 0.8764, 0.9249, 0.986], ["O", 0.6417, 0.0374, 0.734], ["O", 0.6104, 0.3973, 0.5464], ["O", 0.6945, 0.7769, 0.4969], ["O", 0.8485, 0.8976, 0.8777], ["Nb", 0.6708, 0.6785, 0.9191], ["Ti", 0.7043, 0.4195, 0.8218], ["O", 0.9926, 0.8042, 0.8165], ["O", 0.7498, 0.9747, 0.6228], ["O", 0.1274, 0.4486, 0.6995], ["O", 0.8894, 0.9584, 0.7289], ["O", 0.7469, 0.5758, 0.8], ["O", 0.9852, 0.5951, 0.7937], ["O", 0.6491, 0.7566, 0.8647], ["Ti", 0.5067, 0.9443, 0.7138], ["O", 0.1292, 0.2822, 0.6441], ["O", 0.2581, 0.068, 0.8286], ["O", 0.7715, 0.2131, 0.7505], ["O", 0.4556, 0.9169, 0.97], ["O", 0.9644, 0.6912, 0.5234], ["Ti", 0.127, 0.6977, 0.8098], ["O", 0.9996, 0.1486, 0.8183], ["O", 0.6033, 0.3735, 0.7836], ["O", 0.8633, 0.9246, 0.4618], ["O", 0.3768, 0.3883, 0.461], ["Nb", 0.091, 0.0874, 0.9241], ["Ti", 0.2459, 0.8918, 0.7402], ["O", 0.8409, 0.5054, 0.6856], ["O", 0.1859, 0.6978, 0.4765], ["O", 0.7208, 0.1677, 0.6645], ["O", 0.1857, 0.4746, 0.9386], ["O", 0.3782, 0.3784, 0.9751], ["O", 0.7337, 0.5963, 0.541], ["O", 0.0104, 0.7849, 0.9405], ["Ti", 0.356, 0.1674, 0.7326], ["O", 0.0685, 0.4694, 0.4905], ["O", 0.852, 0.9132, 0.542], ["O", 0.7287, 0.572, 0.6248], ["O", 0.1537, 0.2229, 0.9019], ["O", 0.5197, 0.6204, 0.7787], ["Ti", 0.648, 0.682, 0.7619], ["Ti", 0.0395, 0.2746, 0.5007], ["O", 0.1698, 0.2403, 0.4763], ["O", 0.3787, 0.8161, 0.7094], ["O", 0.5365, 0.9196, 0.6607], ["Ti", 0.6625, 0.8511, 0.6327], ["O", 0.0053, 0.1892, 0.7174], ["O", 0.4932, 0.1745, 0.9536], ["O", 0.6485, 0.3743, 0.6242], ["O", 0.1391, 0.7113, 0.8658], ["O", 0.8897, 0.3718, 0.801], ["O", 0.2103, 0.1208, 0.7063], ["Nb", 0.0316, 0.0262, 0.7052], ["O", 0.8897, 0.3539, 0.9751], ["O", 0.1135, 0.9895, 0.7661], ["O", 0.483, 0.1387, 0.7006], ["O", 0.7565, 0.7691, 0.6704], ["O", 0.4739, 0.1974, 0.5843], ["O", 0.2075, 0.9941, 0.9482], ["O", 0.383, 0.8734, 0.4586], ["Ti", 0.84, 0.0637, 0.5173], ["O", 0.8804, 0.4205, 0.5703], ["O", 0.8423, 0.1331, 0.5679], ["Nb", 0.8407, 0.1975, 0.802], ["O", 0.6574, 0.9911, 0.8945], ["O", 0.4569, 0.6611, 0.5515], ["Nb", 0.8213, 0.7597, 0.5537], ["O", 0.0807, 0.422, 0.8576], ["Nb", 0.1087, 0.6158, 0.5166], ["O", 0.131, 0.354, 0.7673], ["O", 0.4976, 0.2111, 0.855], ["Ti", 0.5214, 0.4745, 0.7437], ["O", 0.6364, 0.581, 0.7154], ["Nb", 0.0141, 0.352, 0.6075], ["Ti", 0.737, 0.4671, 0.578], ["O", 0.4015, 0.5253, 0.7076], ["Ti", 0.6477, 0.1973, 0.7097], ["O", 0.2191, 0.6342, 0.7177], ["Nb", 0.4307, 0.078, 0.831], ["O", 0.8863, 0.6709, 0.8721], ["O", 0.5321, 0.6902, 0.9481], ["O", 0.6126, 0.8309, 0.7382], ["O", 0.7367, 0.1452, 0.4851], ["O", 0.071, 0.2915, 0.5553], ["Ti", 0.1148, 0.5904, 0.6696], ["O", 0.1437, 0.8984, 0.6966], ["O", 0.7797, 0.0251, 0.8057], ["O", 0.0799, 0.9624, 0.8757], ["O", 0.4598, 0.6671, 0.6375], ["O", 0.332, 0.3882, 0.8621], ["O", 0.9689, 0.0413, 0.6516], ["Ti", 0.86, 0.6595, 0.654], ["Nb", 0.5209, 0.0274, 0.9348], ["Ti", 0.1069, 0.0302, 0.82], ["O", 0.9806, 0.112, 0.4909], ["O", 0.6863, 0.0364, 0.9649], ["O", 0.4221, 0.0157, 0.8878], ["Ti", 0.1371, 0.2734, 0.7004], ["O", 0.5568, 0.5822, 0.4756], ["O", 0.998, 0.6894, 0.6813], ["O", 0.6003, 0.3619, 0.7052], ["O", 0.9226, 0.077, 0.9246], ["Ti", 0.6908, 0.9067, 0.8478], ["O", 0.3841, 0.4527, 0.5969], ["O", 0.7406, 0.2584, 0.8405], ["Ti", 0.3616, 0.6099, 0.5927]]}, "structure_after_r2scan": {"lattice_angstrom": [[11.336, 0.0, 0.0], [0.0, 11.336, 0.0], [0.0, 0.0, 32.271]], "sites_fractional": [["Ga", 0.9791, 0.9989, 0.4371], ["Ga", 0.272, 0.2842, 0.4359], ["Ga", 0.9803, 0.4559, 0.4369], ["Ga", 0.2732, 0.7657, 0.4382], ["Ga", 0.4653, 0.9643, 0.4292], ["Ga", 0.7713, 0.2367, 0.443], ["Ga", 0.4789, 0.4789, 0.439], ["Ga", 0.7689, 0.785, 0.4463], ["As", 0.128, 0.3775, 0.39], ["As", 0.3736, 0.1297, 0.3958], ["As", 0.1252, 0.8791, 0.3992], ["As", 0.3763, 0.623, 0.3944], ["As", 0.6317, 0.3667, 0.4017], ["As", 0.8759, 0.1265, 0.3901], ["As", 0.6303, 0.8715, 0.3956], ["As", 0.8733, 0.625, 0.4041], ["Ga", 0.0029, 0.2511, 0.3488], ["Ga", 0.247, 0.0013, 0.352], ["Ga", 0.0002, 0.7475, 0.3546], ["Ga", 0.2521, 0.5062, 0.3494], ["Ga", 0.5069, 0.2509, 0.3528], ["Ga", 0.7484, 0.9992, 0.35], ["Ga", 0.5005, 0.7468, 0.3512], ["Ga", 0.7488, 0.4993, 0.3551], ["As", 0.125, 0.125, 0.3074], ["As", 0.375, 0.375, 0.3074], ["As", 0.125, 0.625, 0.3074], ["As", 0.375, 0.875, 0.3074], ["As", 0.625, 0.125, 0.3074], ["As", 0.875, 0.375, 0.3074], ["As", 0.625, 0.625, 0.3074], ["As", 0.875, 0.875, 0.3074], ["Ga", 0.0, 0.0, 0.2635], ["Ga", 0.25, 0.25, 0.2635], ["Ga", 0.0, 0.5, 0.2635], ["Ga", 0.25, 0.75, 0.2635], ["Ga", 0.5, 0.0, 0.2635], ["Ga", 0.75, 0.25, 0.2635], ["Ga", 0.5, 0.5, 0.2635], ["Ga", 0.75, 0.75, 0.2635], ["As", 0.125, 0.375, 0.2196], ["As", 0.375, 0.125, 0.2196], ["As", 0.125, 0.875, 0.2196], ["As", 0.375, 0.625, 0.2196], ["As", 0.625, 0.375, 0.2196], ["As", 0.875, 0.125, 0.2196], ["As", 0.625, 0.875, 0.2196], ["As", 0.875, 0.625, 0.2196], ["Ga", 0.0, 0.25, 0.1756], ["Ga", 0.25, 0.0, 0.1756], ["Ga", 0.0, 0.75, 0.1756], ["Ga", 0.25, 0.5, 0.1756], ["Ga", 0.5, 0.25, 0.1756], ["Ga", 0.75, 0.0, 0.1756], ["Ga", 0.5, 0.75, 0.1756], ["Ga", 0.75, 0.5, 0.1756], ["As", 0.125, 0.125, 0.1317], ["As", 0.375, 0.375, 0.1317], ["As", 0.125, 0.625, 0.1317], ["As", 0.375, 0.875, 0.1317], ["As", 0.625, 0.125, 0.1317], ["As", 0.875, 0.375, 0.1317], ["As", 0.625, 0.625, 0.1317], ["As", 0.875, 0.875, 0.1317], ["Ga", 0.9993, 0.0005, 0.0898], ["Ga", 0.2492, 0.2514, 0.0888], ["Ga", 0.0006, 0.5046, 0.086], ["Ga", 0.2514, 0.7482, 0.0857], ["Ga", 0.4978, 0.9985, 0.0877], ["Ga", 0.7409, 0.2593, 0.0887], ["Ga", 0.5, 0.5049, 0.0826], ["Ga", 0.7558, 0.7402, 0.0874], ["As", 0.1272, 0.376, 0.0451], ["As", 0.3717, 0.1277, 0.0443], ["As", 0.1214, 0.8783, 0.0445], ["As", 0.3665, 0.6284, 0.035], ["As", 0.6308, 0.3785, 0.0378], ["As", 0.8739, 0.1345, 0.0514], ["As", 0.6215, 0.8616, 0.0473], ["As", 0.8773, 0.6227, 0.0369], ["Ga", 0.9915, 0.2544, 0.005], ["Ga", 0.2129, 0.0358, 0.005], ["Ga", 0.9759, 0.7867, 0.9988], ["Ga", 0.2617, 0.4642, 0.9941], ["Ga", 0.4762, 0.2695, 0.9999], ["Ga", 0.7599, 0.9925, 0.0162], ["Ga", 0.4947, 0.7653, 0.9943], ["Ga", 0.7928, 0.4607, 0.9905], ["O", 0.0949, 0.1412, 0.9818], ["O", 0.2804, 0.2538, 0.7221], ["Nb", 0.2416, 0.4205, 0.7496], ["Ti", 0.8199, 0.9534, 0.9315], ["O", 0.189, 0.514, 0.7965], ["Ti", 0.7653, 0.8837, 0.7504], ["Ti", 0.8421, 0.0668, 0.6226], ["O", 0.2076, 0.563, 0.5598], ["O", 0.6012, 0.3992, 0.8649], ["Ti", 0.6816, 0.4285, 0.671], ["Ti", 0.3641, 0.5892, 0.6812], ["Ti", 0.4541, 0.3567, 0.839], ["O", 0.3853, 0.3778, 0.784], ["Nb", 0.5115, 0.284, 0.5832], ["O", 0.0123, 0.477, 0.6287], ["Ti", 0.5892, 0.6426, 0.5234], ["Nb", 0.0156, 0.7876, 0.8857], ["O", 0.6587, 0.7534, 0.5748], ["O", 0.7634, 0.7843, 0.9428], ["O", 0.7432, 0.5317, 0.9412], ["O", 0.55, 0.9349, 0.8233], ["O", 0.8661, 0.6994, 0.6054], ["O", 0.236, 0.7504, 0.783], ["O", 0.422, 0.1087, 0.7735], ["O", 0.3698, 0.9319, 0.7271], ["O", 0.9116, 0.2223, 0.6326], ["Ti", 0.8491, 0.6414, 0.8219], ["O", 0.9051, 0.3236, 0.462], ["O", 0.789, 0.7324, 0.7784], ["O", 0.2435, 0.5763, 0.6408], ["Ti", 0.1995, 0.3752, 0.8995], ["Ti", 0.0408, 0.4077, 0.8108], ["O", 0.8833, 0.9177, 0.9873], ["O", 0.6466, 0.9719, 0.7225], ["O", 0.6109, 0.3486, 0.543], ["O", 0.7082, 0.7485, 0.4978], ["O", 0.8622, 0.8862, 0.8783], ["Nb", 0.6846, 0.6686, 0.9183], ["Ti", 0.7107, 0.3588, 0.8282], ["O", 0.0241, 0.806, 0.8171], ["O", 0.7626, 0.9245, 0.6256], ["O", 0.1141, 0.3924, 0.7052], ["O", 0.9022, 0.9177, 0.7257], ["O", 0.7492, 0.5224, 0.8088], ["O", 0.9838, 0.5711, 0.8011], ["O", 0.6822, 0.7323, 0.8589], ["Ti", 0.5147, 0.8656, 0.7077], ["O", 0.1419, 0.2674, 0.6361], ["O", 0.2662, 0.9899, 0.8254], ["O", 0.7691, 0.1578, 0.7483], ["O", 0.4661, 0.915, 0.9712], ["O", 0.9647, 0.6567, 0.5262], ["Ti", 0.1312, 0.6673, 0.8126], ["O", 0.9969, 0.0755, 0.8105], ["O", 0.6029, 0.329, 0.7903], ["O", 0.8614, 0.9122, 0.4623], ["O", 0.3706, 0.3828, 0.4614], ["Nb", 0.1063, 0.0721, 0.9226], ["Ti", 0.2517, 0.8162, 0.731], ["O", 0.8261, 0.4516, 0.6852], ["O", 0.1904, 0.6853, 0.4791], ["O", 0.7253, 0.1284, 0.66], ["O", 0.1789, 0.4618, 0.9439], ["O", 0.3784, 0.3717, 0.9761], ["O", 0.7233, 0.5606, 0.5407], ["O", 0.0197, 0.7779, 0.9421], ["Ti", 0.3576, 0.1042, 0.7219], ["O", 0.072, 0.4497, 0.4875], ["O", 0.8612, 0.8836, 0.5419], ["O", 0.7173, 0.5314, 0.6252], ["O", 0.1739, 0.21, 0.9025], ["O", 0.5293, 0.5551, 0.7843], ["Ti", 0.6506, 0.6251, 0.7619], ["Ti", 0.0375, 0.2567, 0.4969], ["O", 0.1699, 0.2215, 0.4743], ["O", 0.3886, 0.7325, 0.7063], ["O", 0.5512, 0.8342, 0.6557], ["Ti", 0.6909, 0.7885, 0.63], ["O", 0.0171, 0.1411, 0.7141], ["O", 0.5086, 0.1725, 0.9546], ["O", 0.6325, 0.3312, 0.6227], ["O", 0.1447, 0.6846, 0.8678], ["O", 0.8927, 0.3223, 0.8043], ["O", 0.2106, 0.069, 0.6876], ["Nb", 0.047, 0.9783, 0.6984], ["O", 0.8953, 0.3483, 0.9754], ["O", 0.1397, 0.9478, 0.7566], ["O", 0.4862, 0.1107, 0.6904], ["O", 0.7628, 0.7111, 0.6769], ["O", 0.4882, 0.1362, 0.5754], ["O", 0.2185, 0.9835, 0.9502], ["O", 0.3815, 0.8663, 0.4599], ["Ti", 0.8396, 0.0368, 0.5134], ["O", 0.8655, 0.381, 0.5718], ["O", 0.8365, 0.0962, 0.5666], ["Nb", 0.8509, 0.1534, 0.7971], ["O", 0.6664, 0.9734, 0.8949], ["O", 0.4552, 0.6135, 0.5556], ["Nb", 0.8227, 0.7321, 0.5496], ["O", 0.075, 0.4036, 0.8641], ["Nb", 0.1136, 0.5901, 0.5154], ["O", 0.1328, 0.3136, 0.7802], ["O", 0.4459, 0.2037, 0.8464], ["Ti", 0.5219, 0.4143, 0.7475], ["O", 0.6236, 0.529, 0.7165], ["Nb", 0.0073, 0.3205, 0.6045], ["Ti", 0.722, 0.4317, 0.5767], ["O", 0.3939, 0.45, 0.7121], ["Ti", 0.6467, 0.1414, 0.7051], ["O", 0.2178, 0.5757, 0.7194], ["Nb", 0.4211, 0.0415, 0.8296], ["O", 0.8994, 0.6583, 0.8749], ["O", 0.5436, 0.6892, 0.9457], ["O", 0.602, 0.7716, 0.7438], ["O", 0.7384, 0.128, 0.4846], ["O", 0.0653, 0.2709, 0.5518], ["Ti", 0.1083, 0.5329, 0.6733], ["O", 0.1446, 0.8348, 0.6906], ["O", 0.7769, 0.9654, 0.7998], ["O", 0.0941, 0.9436, 0.8787], ["O", 0.4612, 0.5656, 0.6381], ["O", 0.3361, 0.4098, 0.8713], ["O", 0.9794, 0.9972, 0.6463], ["Ti", 0.8613, 0.6041, 0.6549], ["Nb", 0.534, 0.0239, 0.9364], ["Ti", 0.1061, 0.9559, 0.8114], ["O", 0.979, 0.0951, 0.4897], ["O", 0.6998, 0.0316, 0.9639], ["O", 0.4366, 0.0145, 0.8896], ["Ti", 0.1413, 0.2214, 0.6904], ["O", 0.5479, 0.5752, 0.4775], ["O", 0.9949, 0.6341, 0.6861], ["O", 0.6055, 0.3112, 0.7088], ["O", 0.937, 0.0653, 0.9249], ["Ti", 0.6971, 0.8938, 0.8477], ["O", 0.3737, 0.3846, 0.5867], ["O", 0.7439, 0.1915, 0.8381], ["Ti", 0.3573, 0.5416, 0.5917]]}, "definitions": "The barrier for holes is the channel's valence edge less the insulator's, and that for electrons is the insulator's conduction edge less the channel's. By our own rule, the glass's valence edge passes over one filled level for every 20 anions, which in oxides usually puts it 0.2 to 0.7 eV under the highest, and with nitrogen can put it further. Its conduction edge passes over up to as many empty levels that are spread over fewer than ten atoms.", "run_times": ["r²SCAN and HSE06 on the channel's crystal in our DFT code (8 atoms): 46 s on 16 vCPUs (Intel Xeon).", "melt, quench and vibrations of the glass with PET-MAD, 6 runs (104 atoms): 1,478 to 1,916 s each on 4 vCPUs (AMD EPYC).", "r²SCAN relaxation of the glass in our DFT code, 6 runs (104 atoms): 357 to 1,342 s each on 16 vCPUs (AMD EPYC, Intel Xeon).", "levels of the glass in our DFT code, once with HSE06 and twice with dielectric-dependent PBE0, 6 runs (104 atoms): 288 to 648 s each on 16 vCPUs (AMD EPYC).", "melt and quench of the insulator on the channel with PET-MAD, 10 runs (226 atoms): 824 to 3,261 s each on 16 vCPUs (AMD EPYC).", "r²SCAN relaxation of the stack in our DFT code, 10 runs (226 atoms): 227 to 1,166 s each on 16 vCPUs (AMD EPYC, Intel Xeon)."]}